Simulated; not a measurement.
{"formula": "Sr5CaO6", "space_group": "C2/m", "property": "Seebeck coefficient against doping and temperature", "of": {"carriers": "electrons"}, "method": {"name": "Boltzmann equation at a constant relaxation time, on r²SCAN's bands with spin–orbit coupling", "program": "The DFT code and BoltzTraP2 26.3.1"}, "notes": ["BoltzTraP2 interpolated the bands from 565 k-points that symmetry leaves distinct, and misses further points near the edges by about 3 meV.", "Each mass is that of one parabolic band with as many electrons and the same conductivity or Seebeck coefficient.", "The values without an axis are for grains of all orientations side by side. In so low a symmetry the axes are the conductivity's principal ones, which are found anew at each doping and temperature.", "While one sign of carrier conducts, the coefficient depends on how the relaxation time changes with energy, and not on its length. The second set of values has scattering in proportion to the density of states, which in doped crystals missed measurements by more, nearly always falling short, and sometimes had the wrong sign.", "The highest power factor is sought among the dopings of 10¹⁷ to 10²¹ per cm³ that give the coefficient the carriers' own sign, and leave the Fermi level within 0.5 eV of the gap.", "Doping only moves the Fermi level in the static crystal's bands, which is crude at 10²¹ per cm³. Phonon drag and polarons are left out, and whether the crystal can be so doped or so heated isn't calculated.", "The remaining notes are on the crystal's structure and ground state.", "The gap in r²SCAN is typically 20 to 30% too narrow, by our tests."], "caution": "Some of these results are doubtful; see the notes after them.", "values": {"net_doping_per_cm3": [1e+18, 1e+19, 1e+20, 1e+21], "seebeck_coefficient_microvolt_per_K": {"300 K": [-520, -323, -143, -36], "600 K": [-610, -412, -220, -68], "900 K": [-661, -463, -268, -96]}, "seebeck_coefficient_with_scattering_by_density_of_states_microvolt_per_K": {"300 K": [-466, -273, -108, -23], "600 K": [-562, -365, -179, -45], "900 K": [-615, -417, -225, -66]}, "seebeck_coefficient_by_axis_microvolt_per_K": {"best conducting": {"300 K": [-518, -321, -142, -39], "600 K": [-609, -411, -220, -70], "900 K": [-662, -464, -270, -103]}, "second": {"300 K": [-517, -321, -142, -37], "600 K": [-608, -410, -219, -72], "900 K": [-663, -465, -270, -95]}, "third": {"300 K": [-524, -327, -145, -32], "600 K": [-612, -415, -223, -61], "900 K": [-657, -459, -264, -90]}}, "conductivity_over_relaxation_time_1e18_per_ohm_m_s": {"300 K": [0.053, 0.53, 5.3, 51], "600 K": [0.052, 0.52, 5.2, 50], "900 K": [0.051, 0.51, 5.1, 49]}, "conductivity_over_relaxation_time_by_axis_1e18_per_ohm_m_s": {"best conducting": {"300 K": [0.054, 0.54, 5.3, 52], "600 K": [0.053, 0.53, 5.3, 51], "900 K": [0.052, 0.52, 5.2, 51]}, "second": {"300 K": [0.054, 0.54, 5.3, 51], "600 K": [0.052, 0.52, 5.2, 51], "900 K": [0.051, 0.51, 5.1, 49]}, "third": {"300 K": [0.051, 0.51, 5.1, 50], "600 K": [0.051, 0.51, 5.1, 48], "900 K": [0.051, 0.51, 5.1, 46]}}, "fermi_level_above_the_conduction_band_bottom_eV": {"300 K": [-0.09, -0.03, 0.06, 0.29], "600 K": [-0.23, -0.11, 0.02, 0.29], "900 K": [-0.4, -0.22, -0.03, 0.27]}, "conductivity_mass_in_electron_masses": {"300 K": [0.53, 0.53, 0.54, 0.55], "600 K": [0.54, 0.54, 0.54, 0.56], "900 K": [0.55, 0.55, 0.55, 0.58]}, "seebeck_mass_in_electron_masses": {"300 K": [1.2, 1.2, 1.2, 1.2], "600 K": [1.2, 1.2, 1.2, 1.2], "900 K": [1.2, 1.2, 1.2, 1.1]}, "highest_power_factor_over_relaxation_time_1e10_W_per_m_K2_s": {"300 K": 11, "600 K": 30, "900 K": 51}, "doping_at_that_power_factor_per_cm3": {"300 K": 1e+20, "600 K": 3e+20, "900 K": 5e+20}, "seebeck_coefficient_at_that_power_factor_microvolt_per_K": {"300 K": -133, "600 K": -133, "900 K": -148}, "gap_of_these_bands_eV": 3.82}, "structure": {"cell": {"a": 6.251, "b": 10.829, "c": 6.247, "beta": 109.48}, "sites": [["Sr", "2a", 0, 0, 0], ["Sr", "4g", 0, 0.3349, 0], ["Sr", "4h", 0, 0.1669, 0.5], ["Ca", "2d", 0, 0.5, 0.5], ["O", "4i", 0.2581, 0, 0.744], ["O", "8j", 0.2436, 0.3383, 0.7456]], "relaxed_in": "r²SCAN", "starting_structure": "a calculated one from the Alexandria database"}, "ground_state": {"method": "r²SCAN", "program": "dft", "energy_above_hull_meV_per_atom": 17, "magnetic_order": "none"}, "notes_on_the_results": {"notes": ["The bands have a gap of 3.82 eV, against a gap of 3.83 eV without spin–orbit coupling.", "Within 0.3 eV of their bottom, the conduction bands have minima at the zone-boundary point k = (0, 1, 0) (one valley) and at the zone-boundary point k = (0.5, 0.5, −0.5) (2 valleys, 0.01 eV higher). Here k is in the reciprocal axes of the conventional cell. Valleys with a barrier of under 15 meV between them count as one."], "on_the_method": {"known_error": "In our only tests with gaps over 1 eV in r²SCAN, on three oxides and TiCoSb, whose gaps reach 2.2 eV, it fell short of all 14 measured coefficients, typically by a third."}}, "run_times": {"this_property": ["r²SCAN+SOC single point with band energies, 3 runs (12 atoms, 60 k-points): from 15 s (bands at 64 k-points) to 68 s (bands at 250 k-points) on 16 vCPUs (AMD EPYC), summing to 2.4 min.", "BoltzTraP2, band interpolation and Boltzmann transport (12 atoms, 18 bands, 565 irreducible k-points): 11 s on 4 vCPUs (Intel Xeon).", "BoltzTraP2, band interpolation and search for valleys (12 atoms, 18 bands, 565 irreducible k-points): 5 s on 4 vCPUs (Intel Xeon).", "Together these used 39 vCPU-minutes."]}}